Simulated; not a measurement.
{"formula": "Na2CuH3", "space_group": "Cmce", "property": "point defect", "of": {"defect": "Cu on Na's site", "site": ["Na", "8f", 0, 0.0472, 0.1527]}, "method": {"name": "r²SCAN supercell at one k-point, searched from several starting structures in PBEsol, corrected for its size, and set against HSE06's band edges", "program": "VASP 6.6.1, with our DFT code for the band edges and the permittivity, and pydefect 0.10.1 for the correction", "known_error": "This sort of defect wasn't checked systematically, but donors' levels deeper than 0.1 eV were 0.4 eV from measured ones on average, and anion vacancies' 0.6 eV, and localised holes were up to 0.8 eV too deep; formation energies were 0.5 eV off for Schottky and Frenkel pairs, nearly all in halides, and a like calculation of neutral oxygen vacancies was 0.8 eV off."}, "notes": ["Where Cu has a partly filled d or f shell, its levels are less sure, since r²SCAN misplaces such a shell.", "An electron that might trap itself beside it wasn't sought. Only the nearest neighbours are listed, so longer bonds may be left out. HSE06 often makes so wide a gap too narrow, by a few tenths of an eV or, in the widest, by over 2 eV, so levels may lie further from one edge or both than is given, and one just inside the true gap may be missed. The edges' error also passes into the formation energies of charged states, and of those with a shallow or localised carrier.", "The remaining notes are on the crystal's structure and ground state.", "The gap in r²SCAN is typically 20 to 30% too narrow, by our tests."], "caution": "Some of these results are doubtful; see the notes after them.", "values": {"host_band_gap_eV": 3.65, "stable_charges": [1, 0, -2], "transition_levels": [{"charges": "+1/0", "above_valence_band_eV": 0.36, "below_conduction_band_eV": 3.29, "kind": "hole localised at the defect"}, {"charges": "0/-2", "above_valence_band_eV": 3.04, "below_conduction_band_eV": 0.61}], "formation_energy_with_fermi_level_at_valence_band_top_eV": {"+2": 1.15, "+1": 0.76, "0": 1.12, "-1": 4.72, "-2": 7.2}, "formation_energy_with_fermi_level_in_mid_gap_eV": 1.12, "growth_for_these_energies": {"chemical_potentials_from_elements_at_0_K_eV": {"Cu": 0.0, "Na": -0.38}, "in_equilibrium_with": ["elemental Cu", "solid NaH from the Materials Project"]}, "unpaired_electrons": {"+1": 1, "0": 0, "-2": 0}}, "structure": {"cell": {"a": 5.058, "b": 9.865, "c": 11.423}, "sites": [["Na", "8f", 0, 0.0472, 0.1527], ["Na", "8f", 0, 0.1508, 0.5708], ["Cu", "8f", 0, 0.2462, 0.3298], ["H", "8e", 0.25, 0.303, 0.25], ["H", "8f", 0, 0.0868, 0.366], ["H", "8f", 0, 0.1553, 0.9456]], "relaxed_in": "r²SCAN", "starting_structure": "a guess, made by putting other elements into another crystal's structure, and relaxing or resizing it with learned potentials"}, "ground_state": {"method": "r²SCAN", "program": "our DFT code", "energy_above_hull_meV_per_atom": 0, "magnetic_order": "none"}, "notes_on_the_results": {"notes": ["Charges from +2 to −2 were calculated, in a supercell of 96 atoms whose images lie 10.1 Å apart. There, at one mean-value k-point, away from Γ, VASP relaxed 20 defect structures with PBEsol, and then, with r²SCAN, the best at each charge that the defect held. A relaxation stops, often at its first step in the second functional, once it is predicted to gain under 4 meV more in the first or 8 meV in the second, and that gain is counted. One that runs out of steps may have up to 50 meV left. The size correction (after Kumagai and Oba) uses a static permittivity of 9.9 to 12.4 by axis. Of two sites it is on the one that is lowest at a charge of 0, by 0.43 eV in PBEsol. Its other charges were started only there, and on another site its levels may differ.", "Aligned by the mean electrostatic potential, HSE06's valence-band top lies 0.68 eV below r²SCAN's, and its conduction-band bottom 0.06 eV above r²SCAN's, whose gap is 2.90 eV with the supercell's settings. Unless it is said below, a deep level stays put while those edges move, so its depth changes by that edge's shift.", "At the level (+1/0) the hole is localised on and around one Cu (one with 4 H neighbours). Its energy is taken from the orbital that it empties, in the distorted cell with that orbital filled, since r²SCAN would spread it out, and moves with the valence-band top from r²SCAN to HSE06. In our tests holes that spread this far over their neighbours came out 0.2 to 0.3 eV too deep in a cell of the usual size. The level (0/−2) takes more than one electron at once (negative U), and there the charge −1 lies 0.57 eV higher.", "At a charge of 0, it has 4 H at 1.71 to 2.01 Å, where Na had 5 H at 2.29 to 2.60 Å (of which 2 H are now 3.36 to 3.75 Å away), and lies 0.9 Å off the site, and one H atom has moved 0.8 Å towards the defect's site. At a charge of −2, it has 1 H at 1.76 Å, where Na had 5 H at 2.29 to 2.60 Å (of which 4 H are now 2.89 to 3.18 Å away), and lies 0.6 Å off the site, and one Cu atom has moved 1.0 Å towards the defect's site. At a charge of +1 the defect has the localised hole. 33% of its orbital is on one Cu, with 36% in all on three more Cu nearby. The first Cu's 4 bonds to H, of 1.61 to 1.68 Å, shorten by between 0.00 and 0.04 Å.", "At a charge of +2 it or the atoms near it can rearrange, but the best such structure that was found misses being stable by 0.39 eV where it comes nearest: it has 5 H at 1.67 to 1.80 Å, where Na had 5 H at 2.29 to 2.60 Å (of which 1 H is now 3.07 Å away), and lies 0.5 Å off the site, and 3 H atoms have moved 1.1 to 1.4 Å towards the defect's site, and two H have formed a bond of 0.88 Å.", "By these energies the crystal can't form from H₂ at 1000 K and 1 bar (−0.71 eV for H), so the growth that needs the least of that gas is taken, whether or not it is the best.", "The following capture's numbers are only for information, and aren't settled, since the carrier is loosely trapped, and in GaN such a one's emission came out 0.8 eV too low. At a charge of +1 the defect can capture an electron from the conduction-band bottom, which frees 3.29 eV. The atoms then move, by 2.2 amu^½ Å in mass-weighted distance, and give 0.50 eV to phonons, so the emission peaks at 2.79 eV. Of that relaxation, 0.24 eV is the correction for the cell's size, mostly for the ions' polarisation beyond it. The motion and its forces are only those within the cell. By the forces that set off that motion, the phonons' mean energy is 74 meV, and so the Huang–Rhys factor is 6.8. That makes the band 0.45 eV wide at half its height in the cold, and 0.48 eV at 300 K. The two states' parabolas cross 3.8 eV up, which is the classical barrier to capture without light. Any error in HSE06's gap passes into these energies.", "By this method a hole also traps itself in the perfect crystal, by perhaps 0.16 eV, so no more than the rest of its depth binds it to the defect.", "With the Fermi level less than 0.05 eV below the conduction-band bottom its energy is below zero, so it would form until it had pushed the Fermi level back.", "The remaining notes are on the crystal's structure and ground state.", "Learned potentials relaxed some other structures of this formula and put them higher, and DFT didn't calculate them, so one may still be lower."]}, "run_times": {"this_property": ["Our DFT code, r²SCAN single point (24 atoms, 30 k-points): 9 s on 4 vCPUs (Intel Xeon).", "Our DFT code, HSE06 single point with band energies (24 atoms, 30 k-points, bands at 2 k-points): 54 s on 16 vCPUs (AMD EPYC).", "Our DFT code, r²SCAN single point with band energies (24 atoms, 108 k-points, bands at 4 k-points): 18 s on 4 vCPUs (Intel Xeon).", "Our DFT code, r²SCAN DFPT Γ-point phonons, permittivity and Born charges with their ground state (24 atoms, 81 k-points, further k-points of its own for the field's response): 84 s on 16 vCPUs (Intel Xeon).", "pydefect, finite-size charge corrections, 23 runs: 2 to 6 s each on 4 vCPUs (AMD EPYC), summing to 61 s.", "Its runs, timed or not, include those on the perfect crystal, and any on an element, but not those behind its hull of competing phases."]}}